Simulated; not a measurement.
{"formula": "EuAg2SnSe4", "space_group": "I222", "property": "refractive index and optical absorption", "method": {"name": "r²SCAN+rVV10 by independent particles, moved to HSE06's gap, without excitons, local fields, phonons or spin–orbit coupling", "program": "dft", "known_error": "Our tests don't cover a spectrum that fails its checks."}, "notes": ["The remaining notes are on the crystal's structure and ground state.", "r²SCAN can make the volume of a compound of divalent Eu 5% too small.", "r²SCAN puts europium's filled 4f states too high, so the real gap may be much wider than r²SCAN's.", "r²SCAN+rVV10 can choose the wrong magnetic order, or give one to a crystal that really has none."], "caution": "Some of these results are doubtful; see the notes after them.", "structure": {"cell": {"a": 7.207, "b": 7.322, "c": 7.861}, "sites": [["Ag", "4i", 0, 0, 0.3139], ["Eu", "2b", 0.5, 0, 0], ["Sn", "2d", 0, 0.5, 0], ["Se", "8k", 0.2048, 0.2981, 0.1832]], "relaxed_in": "r²SCAN+rVV10", "starting_structure": "a calculated one, made by putting other elements into a structure from the Materials Project or the Crystallography Open Database and relaxing it with the learned potential PET-OMat"}, "values": {"refractive_index_at_589_nm": null, "onset_of_direct_absorption_at_1_per_μm_eV": null}, "ground_state": {"method": "r²SCAN+rVV10", "program": "dft", "energy_above_hull_meV_per_atom": 43, "magnetic_order": "antiferromagnetic", "kind_of_order_is_decided_in_this_method": false}, "notes_on_the_results": {"notes": ["The unshifted direct gap is under 0.15 eV. The dipoles grow as one over that gap, and a shift doesn't shrink them, so the absorption near the edge can be far too high. So none of the figures in these notes is given as a value.", "Optical spectrum by independent particles, in the DFT code with r²SCAN+rVV10, without excitons, local fields, phonons or spin–orbit coupling. Every transition is moved up by 0.44 eV, which makes the least direct gap 0.51 eV, as in HSE06. That is also its band gap.", "The transition across r²SCAN+rVV10's least direct gap is forbidden or nearly so: its Kane energy 2|p|²/m is under 0.01 eV. The first one at that point whose mean Kane energy is 1 eV or more lies 1.92 eV higher.", "Averaged over polarisations, absorption reaches 1 per μm (10⁴ cm⁻¹) at 1.09 eV, which is 0.58 eV above the band gap of 0.51 eV, and 10 per μm at 1.29 eV. At 589 nm (2.10 eV) it is 6.9 per μm. Direct absorption that is under 1 per μm, but can still matter in a thick piece, begins at the least direct gap of 0.51 eV.", "The polarisations' onsets lie close together: their spread, from where one reaches 1 per μm to where all do, is 0.01 eV.", "Up to 8 eV, the mean ε₂, smoothed by 0.1 eV, has peaks of 3.8 at 1.3 eV, 8.8 at 3.2 eV and 9.2 at 5.2 eV.", "With the ions held, the mean permittivity is 8.86 in the static limit, for a long-wave index of 2.98 and a birefringence of 0.339. At 589 nm the mean refractive index is 3.22 (3.28 along a, 3.43 along b and 2.92 along c), with a birefringence of 0.507. That photon's energy lies above the direct gap, so the index there is the real part of a complex one, and can change fast with the wavelength. The mean index doesn't rise from 656 nm to 486, where it is 3.23 and 3.18, so it has no Abbe number.", "Sunlight (AM1.5G) offers 66.5 mA/cm² above the band gap of 0.51 eV, of which a film 500 nm thick on a mirror, with no reflection at its front, absorbs 47.4. With only the radiative loss of a perfect absorber with that gap, the film's efficiency would be 10.6%.", "The shift exceeds the gap that it corrects, so the strength of the absorption near the edge is uncertain. In a magnet one shift for all transitions is crude, and those within an ion's own shell, which colour many such crystals, are missing. r²SCAN+rVV10 misplaces the f levels of Eu, so the transitions from or to them are unreliable.", "The remaining notes are on the crystal's structure and ground state.", "The magnetic order is undecided, since the lowest states are too close to rank with confidence."]}, "run_times": {"this_property": ["HSE06 single point with band energies, 3 runs (16 atoms, 3×3×3 k-mesh, spin-polarised): from 3.5 min (bands at 7 k-points) to 5.3 min (bands at 10 k-points) on 16 vCPUs (Intel Xeon), summing to 14 min.", "PBEsol+U single point, 2 runs (16 atoms, 8 k-points, spin-polarised): 23 to 25 s each on 4 vCPUs (Intel Xeon).", "PBEsol+U search for the lowest filling of the orbitals (16 atoms, 8 k-points, spin-polarised, light settings): 23 s on 4 vCPUs (Intel Xeon).", "r²SCAN+rVV10 single point with independent-particle optics (16 atoms, 250 k-points, 232 bands, k·p interpolation between the k-points, spin-polarised): 6.6 min on 16 vCPUs (Intel Xeon).", "r²SCAN+rVV10 single point with independent-particle optics (16 atoms, 250 k-points, 1 k-point for the optics, 45 empty bands, spin-polarised): 2.3 min on 16 vCPUs (Intel Xeon).", "Together these used 6.1 vCPU-hours."]}}